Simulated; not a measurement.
{"formula": "Rh2As", "space_group": "Pnma", "property": "optical response and colour of a metal", "method": {"name": "r²SCAN", "program": "dft", "known_error": "In our tests on 21 metals, its reflectance near 633 nm missed the measured one by 4 percentage points in the median, but by 19 to 28 in copper, TiN and AuAl₂, and in an earlier test by 38 in VN."}, "notes": ["The spectrum is that of independent particles, without local fields or spin–orbit coupling. The free electrons' damping isn't calculated, but taken as 0.1 eV. The transitions between bands are smeared by 0.1 eV, and their lifetimes, which would smooth peaks and dips, are left out.", "A reflectance is a flat surface's at normal incidence, and the colour is that of its mirror reflection in daylight. They and ε are means over polarisations. The film is free-standing and has that mean ε, and the sunlight is AM1.5G. The sphere is far smaller than the wavelength, and a value for a range is a mean over photon energy.", "The lowest plasmon is taken as the first energy at which ε₁ rises through zero with an ε₂ under 2, or under 5 if that zero is sharp. The strongest peak of energy loss can lie far higher. Over 8 eV ε₁ often grazes zero, so the plasmon can be many eV wide, and another zero could have counted. Its energy hasn't been tested against measurement.", "The remaining notes are on the crystal's structure and ground state.", "A real form can lie above another if it is made at high pressure or temperature. DFT can also misrank two forms, as r²SCAN puts rutile above anatase, and hcp Co above bcc."], "values": {"unscreened_plasma_energy_of_free_electrons_eV": 2.61, "least_unscreened_plasma_energy_over_polarisations_eV": 2.36, "polarisation_of_plasmon_and_onset": "along b", "lowest_plasmon_eV": 23.39, "interband_onset_eV": null, "reflectance_percent": {"450 nm": 51, "550 nm": 51, "633 nm": 53, "650 nm": 53}, "permittivity_at_633_nm": {"ε1": 5.2, "ε2": 23}, "interband_ε2": {"0.5 eV": 50, "0.75 eV": 53, "1 eV": 34, "1.25 eV": 26, "1.5 eV": 22, "2 eV": 23, "3 eV": 16, "5 eV": 9.5}, "colour_CIELAB": {"L*": 77, "a*": 2, "b*": 1, "C*": 2}, "sunlight_absorbed_by_an_opaque_piece_percent": 46, "daylight_through_a_10_nm_film_percent": 22, "width_of_hyperbolic_range_eV": 0.0, "absorption_of_a_small_sphere_in_water_um2_per_um3": {"400 to 700 nm": 12, "700 to 1350 nm": 4.7}, "mean_interband_ε2_from_800_to_2500_nm": 36}, "structure": {"cell": {"a": 5.928, "b": 3.938, "c": 7.374}, "sites": [["Rh", "4c", 0.0328, 0.25, 0.1712], ["Rh", "4c", 0.1444, 0.25, 0.5708], ["As", "4c", 0.2401, 0.25, 0.8847]], "relaxed_in": "r²SCAN", "starting_structure": "a calculated one from the Materials Project"}, "ground_state": {"method": "r²SCAN", "program": "dft", "energy_above_hull_meV_per_atom": 109, "magnetic_order": "none"}, "notes_on_the_results": {"notes": ["The free electrons' plasma energy is 2.61 eV (2.4 along a, 2.8 along b and 2.7 along c). The plasmon is given for light polarised along b, where the crystal conducts best. That polarisation's ε₁ first rises through zero at 0.39 eV, but with an ε₂ of 56 that is too damped to count as a plasmon. The lowest zero that is sharp, or has little loss, is the plasmon at 23.39 eV.", "Up to 8 eV, the mean ε₂ of the transitions between bands has a local peak of 8.3 at 6.4 eV. For light polarised along b, the ε₂ of the transitions between bands is already over 1 at 0.3 eV, the lowest energy that is looked at, so no onset is given. A clear window, in which it stays under 1 just above the plasmon, is looked for only where the plasmon lies under 5 eV.", "At 633 nm, depending on the polarisation, it reflects 56% along a, 50% along b and 53% along c, a contrast of 6 points.", "The absorption of a small sphere of it in water has no strong, clear peak between 0.5 and 5 eV, but rises to 50 μm² per μm³ by 5 eV. The sphere's plasmon needs ε₁ near −3.5 and a small ε₂.", "From 6.65 eV to 7.26 eV, ε₁ is negative for one polarisation and positive for another, and that is the widest of several such stretches. But to count as hyperbolic it has to be larger in size than ε₂ in both, and no such range is 0.05 eV wide. Within that stretch it comes nearest at 6.92 eV, where ε is −1.1 + 7.8i along a, 0.47 + 6.4i along b and −0.91 + 7.2i along c.", "The remaining notes are on the crystal's structure and ground state.", "The crystal lies 109 meV per atom above another structure of this formula, one from the Materials Project in space group Fm-3m."]}, "run_times": {"this_property": ["r²SCAN single point with independent-particle optics (12 atoms, 360 k-points, 94 empty bands): 48 min on 4 vCPUs (AMD EPYC)."]}}